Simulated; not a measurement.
{"formula": "EuGe2VO7", "space_group": "C2", "property": "electric field gradients and quadrupole couplings", "method": {"name": "r²SCAN+U (U = 1 eV on V)", "program": "dft", "known_error": "In our tests on 74 crystals, none a known magnet or with a U, 83 quadrupole couplings lay typically 10% from the measured ones, but small ones can be far off, and in four salts with nearly degenerate d orbitals Fe's Mössbauer splittings were mostly 1.6 to 3 times too large."}, "notes": ["The gradients are for atoms at rest. Vzz is the tensor's principal value of largest size. A coupling is the size of eQVzz/h, for the isotope's tabulated quadrupole moment Q (Stone, IAEA, INDC(NDS)-0833, 2021). A site's number counts its element's sites in the structure's order.", "Spin–orbit coupling is left out, which can move the gradients at and beside Eu. In our tests it moved some heavy elements' by next to nothing, and Bi's in Bi₂Se₃ by over half.", "The gradients are those of the magnetic state, whose order, uneven filling of the orbitals or slight distortion can give a site a gradient or an asymmetry that the structure's symmetry forbids. Where it makes a site's atoms differ, the largest is given. An NQR line leaves out the hyperfine field of that order, which would split it.", "The remaining notes are on the crystal's structure and ground state.", "r²SCAN can make the volume of a compound of divalent Eu 5% too small. It also binds trivalent Eu too weakly, by about 0.6 eV for each Eu atom beyond its usual error, in our test against measurement.", "r²SCAN+U can choose the wrong magnetic order, or give one to a crystal that really has none."], "caution": "Some of these results are doubtful; see the notes after them.", "structure": {"cell": {"a": 6.864, "b": 8.564, "c": 4.79, "beta": 99.1}, "sites": [["Eu", "2a", 0, 0, 0], ["Ge", "4c", 0.2254, 0.2732, 0.4265], ["V", "2a", 0, 0.5965, 0], ["O", "2b", 0, 0.1883, 0.5], ["O", "4c", 0.1135, 0.7811, 0.257], ["O", "4c", 0.1898, 0.4441, 0.2295], ["O", "4c", 0.2129, 0.6205, 0.7893]], "relaxed_in": "r²SCAN+U (U = 1 eV on V)", "starting_structure": "a calculated one from the Alexandria database"}, "values": {"sites": {"Eu": {"Vzz_1e21_V_per_m2": null}, "Ge": {"Vzz_1e21_V_per_m2": 7.33, "asymmetry": 0.92, "isotope": "73Ge", "quadrupole_coupling_size_MHz": 34.7, "highest_NQR_line_MHz": 5.37}, "V": {"Vzz_1e21_V_per_m2": -4.8, "asymmetry": 0.68, "Vzz_axis": "at 70° to its shortest bond (to O)", "isotope": "51V", "quadrupole_coupling_size_MHz": 6.03, "highest_NQR_line_MHz": 1.23}, "O1": {"Vzz_1e21_V_per_m2": 9.29, "asymmetry": 0.57, "isotope": "17O", "quadrupole_coupling_size_MHz": 5.75, "highest_NQR_line_MHz": 1.63}, "O2": {"Vzz_1e21_V_per_m2": 9.81, "asymmetry": 0.4, "isotope": "17O", "quadrupole_coupling_size_MHz": 6.07, "highest_NQR_line_MHz": 1.77}, "O3": {"Vzz_1e21_V_per_m2": 10.9, "asymmetry": 0.41, "isotope": "17O", "quadrupole_coupling_size_MHz": 6.74, "highest_NQR_line_MHz": 1.96}, "O4": {"Vzz_1e21_V_per_m2": 8.02, "asymmetry": 0.22, "isotope": "17O", "quadrupole_coupling_size_MHz": 4.97, "highest_NQR_line_MHz": 1.48}}}, "ground_state": {"method": "r²SCAN+U", "program": "dft", "energy_above_hull_meV_per_atom": 64, "magnetic_order": "ferromagnetic", "kind_of_order_is_decided_in_this_method": false}, "notes_on_the_results": {"notes": ["In 10²¹ V/m², Vzz comes out as −22.6 (asymmetry 0.65) at Eu. That isn't given as a value, since the f shell isn't half full, and this calculation can't be relied on for which of its orbitals are filled.", "By Löwdin's projections, V's d orbitals hold 3.13 electrons, and dxy + dx²−y² − (dxz + dyz)/2 − dz² is −0.38, with z along the axis of Vzz. These counts move charge from anions to cations, so they compare only between sites with like neighbours, and to about 0.03 electron. A positive imbalance makes Vzz more positive, but uneven p orbitals, which aren't counted, often outweigh it.", "At Ge, O1, O2, O3 and O4, a coarser mesh of k-points may change the gradient by up to a quarter, or by 0.04 × 10²¹ V/m² where it is small.", "Where the asymmetry is near 1, Vzz's sign and axis say little.", "The remaining notes are on the crystal's structure and ground state.", "Its Eu has a moment of about 6 μB, which marks it as trivalent, or nearly so. The real trivalent ion has no moment in its ground state, since its orbital moment, which is left out here, cancels its spin. r²SCAN+U also puts its one empty majority-spin 4f level at or just above the Fermi level, which closes any real gap or makes it far too narrow.", "The magnetic order is undecided, since the lowest states are too close to rank with confidence.", "The electrons with a U may settle in several states, and this is the lowest that a search found in this cell.", "r²SCAN puts europium's filled 4f states too high, which often closes a gap, and then makes its magnetic order unreliable. In that functional the crystal's electrons nearly fill whole bands, so the real one may well be a semiconductor."]}, "run_times": {"this_property": ["r²SCAN+U single point with electric field gradients, 2 runs (11 atoms, spin-polarised): 3.2 min (648 k-points) and 10 min (1,408 k-points) on 16 vCPUs (Intel Xeon).", "r²SCAN+U single point (11 atoms, 768 k-points, spin-polarised): 2.8 min on 16 vCPUs (Intel Xeon).", "Together these used 4.4 vCPU-hours."]}}